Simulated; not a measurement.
{"film": "amorphous HfAl₂O₅", "guest": "Ti", "charge": "+4", "method": "Plane-wave PAW DFT in our DFT code, at Γ, in fixed periodic cells with one added atom of the guest. Many starts were proposed by a learned potential, and r²SCAN found every structure here, with a cutoff of 330 eV, coarse grids and a held total spin. Energies are single points at those structures, with a free spin and the program's search for lower electronic states, in r²SCAN, r²SCAN+rVV10 and PBEsol at 570 eV, and in HSE06 and DD-PBE0 at 510 eV. (The cutoffs are smooth, and the program's warnings quote their upper ends, 10% higher.) Another method may prefer another site, spin or path than r²SCAN's. DD-PBE0 is PBE0 with 1/ε∞ of exact exchange, here 0.3. A full shell with a wide gap was tested for a magnetic state only in r²SCAN. There is no spin–orbit coupling, and no thermal or zero-point term. A cell's highest filled and lowest empty Kohn–Sham levels are given where they lie at the guest, shifted for its images, which can put them outside the gap.", "cells": "The film is modelled by 6 periodic cells, with no surface, which were chosen from 8 for a low energy and a wide gap. First the learned potential PET-MAD-S 1.6 quenched them from the melt at a median rate of about 70 K/ps, with springs to keep hot anions from pairing. r²SCAN, in an earlier build of our DFT code, then aged each by keeping whichever of over 100 local disturbances lowered it, and r²SCAN+rVV10 relaxed it to zero stress. This record uses 2 of them.", "check_against_measurements": "This film and charge haven't been checked. In the method's main check, which it missed, singly charged ions' barriers in SiO₂ and As₂Se₃ were about a quarter too low. Six looser comparisons were from 56% too low to 31% too high, and four disputed or doubtful measurements were missed by factors of 2 to 9.", "known_errors": "Cells' barriers scatter by a median 21% of their mean. A missed chain leaves a barrier too high, and a missed site too low. Searched twice as hard from another seed, 11 barriers under 2.8 eV moved by a mean of 7% (37% at worst). Higher ones are usually too high: 11 moved by a mean of 12% (39% at worst), mostly downwards. The RPA, at r²SCAN's structures, differed from 113 full shells' barriers by a mean of 4%, and VASP's r²SCAN from 14 barriers by 1%. In cells four times as large, 9 barriers at charge +1 moved by a mean of 1.4%, and 3 other saddles weren't found again. Real films have rarer and deeper traps, and other defects, than a few small cells do.", "film_alone": {"atoms_in_a_cell": {"Al": 28, "Hf": 14, "O": 70}, "density_g_per_cm3": 5.83, "r²SCAN_permittivity_at_Γ_as_a_median_of_three_cells": {"static": 13.56, "optical": 3.38}, "gap_at_Γ_eV": {"r²SCAN": 4.77, "r²SCAN+rVV10": 4.72, "PBEsol": 4.12, "HSE06": 5.89, "DD-PBE0": 7.15}}, "definitions": "A cell's barrier is the highest top on the lowest chain of hops found that takes the guest from its lowest site to a site at least 10 Å away, and counts from the lowest site. The search, in r²SCAN, pulled the guest from the low sites in many directions, ran elastic bands between some of them, converged the saddles that mattered, and relaxed to both sides of each. The other methods were run only at the first site and r²SCAN's one or two highest tops, so they can miss their own highest. It's that atom's own barrier, with no field and no other defect. The charge is the whole cell's, and the barrier has no correction for its images. The film's strain energy is that of its atoms as they stand, with the guest taken away, over the untouched film. Its lasting change compares the last site with the first, each emptied and relaxed. Two of the film's atoms count as bonded up to 0.33 Å over their covalent radii's sum, unless both are Si, Ge, B or P and they share two or more N, O or C neighbours. A bond is listed as broken or made only if their distance also changes by over 0.5 Å, and a metal's contacts with metals, Si or Ge aren't listed.", "this_charge's_mean_energy_over_the_stablest_at_mid-gap_eV": {"r²SCAN": 0.0, "HSE06": 0.0}, "mean_barrier_eV": {"r²SCAN": 4.95, "r²SCAN+rVV10": 4.95, "PBEsol": 4.58, "HSE06": 4.99, "DD-PBE0": 5.08}, "methods_spread_percent_of_r²SCAN's": 10, "methods_agree_on_the_cells'_order": true, "rates": {"about": "log₁₀ of the rate a second of such a move, from each method's mean barrier, with an assumed prefactor of 10¹³ a second, no field, and the film and the charge unchanged. An error of 0.2 eV is 1.5 powers of ten at 400 °C.", "100 °C": {"r²SCAN": -53.9, "r²SCAN+rVV10": -53.9, "PBEsol": -48.9, "HSE06": -54.4, "DD-PBE0": -55.6, "r²SCAN's_slowest_and_fastest_cells": [-67.0, -40.6]}, "400 °C": {"r²SCAN": -24.1, "r²SCAN+rVV10": -24.1, "PBEsol": -21.3, "HSE06": -24.4, "DD-PBE0": -25.0, "r²SCAN's_slowest_and_fastest_cells": [-31.3, -16.7]}}, "by_cell": {"cell 1": {"search": "11 paths that a learned potential proposed, 282 pulls and 18 bands met 256 sites and 70 converged saddles, in 18,409 force calls, of which the last 5,217 gained little or nothing.", "barrier_eV": {"r²SCAN": 3.97, "r²SCAN+rVV10": 3.96, "PBEsol": 3.7, "HSE06": 3.98, "DD-PBE0": 4.03, "RPA on r²SCAN's orbitals, at Γ only, with a screening cutoff of 400 eV": 4.11}, "r²SCAN": {"lowest_site": {"film's_bonds_changed": {"broken": {"Al–O": 10, "Hf–O": 3}, "made": {"Al–O": 5, "Hf–O": 6}}, "neighbours_Å": "O 1.78, O 1.83, O 1.89, O 2.01, O 2.22, O 2.23", "guest's_Bader_charge_e": 2.27, "cell's_moment_μB": 0, "lowest_empty_level": {"over_the_film's_valence_edge_eV": 2.42, "share_on_the_guest": 0.7}, "film's_strain_energy_eV": 7.23, "atoms_within_3.6_Å_of_the_guest_xyz": "O 1.48 -0.95 -0.27; O -1.07 -1.17 -0.92; O -0.64 -0.30 1.75; O 0.84 1.35 -1.23; O -1.36 1.73 0.30; O 1.19 1.46 1.21; Al 0.20 2.58 -0.04; Al 1.00 0.36 2.60; Al -2.23 0.76 1.73; Hf 0.40 -2.71 -1.18; Hf 2.93 0.89 -0.89; O 0.01 -3.16 0.83; O -3.40 -0.20 0.65; Hf -2.95 -1.95 -0.52"}, "highest_top": {"distance_from_the_lowest_site_Å": 8.2, "film's_bonds_changed_since_then": {"broken": {"Al–O": 9, "Hf–O": 4}, "made": {"Al–O": 7, "Hf–O": 4}}, "neighbours_Å": "O 1.75, O 1.82, O 1.82, O 1.88, O 2.73", "guest's_Bader_charge_e": 2.25, "cell's_moment_μB": 0, "lowest_empty_level": {"over_the_film's_valence_edge_eV": 1.68, "share_on_the_guest": 0.71}, "film's_strain_energy_eV": 9.52, "atoms_within_3.6_Å_of_the_guest_xyz": "O 1.47 0.92 0.22; O 0.79 -1.34 -0.95; O -1.32 1.11 -0.59; O -1.24 -1.13 0.85; Al -2.67 0.17 0.30; O 1.13 -1.54 1.96; Al 1.98 -1.93 0.47; Al -0.50 -1.39 2.60; Al -0.64 -0.72 -2.91; O 0.04 2.69 1.57; O -0.57 0.31 3.06; Al -0.07 -3.04 -1.00; O -1.38 -2.14 -2.06; Al 0.64 1.56 2.84; Hf 1.48 3.03 0.02; O -0.03 0.85 -3.27; Al 3.19 0.81 0.92"}, "hops": [{"top_eV": 1.72, "neighbours_at_the_top_Å": "O 1.82, O 1.89, O 1.96, O 2.04, O 2.12, O 2.18", "next_site_eV": 0.71, "neighbours_there_Å": "O 1.77, O 1.88, O 1.93, O 1.94, O 1.95", "guest_moves_Å": 1.8, "film's_largest_move_Å": 1.2, "lesser_sites_passed": 1}, {"top_eV": 3.62, "neighbours_at_the_top_Å": "O 1.80, O 1.89, O 1.94, O 2.05, O 2.09, O 2.35", "next_site_eV": 2.8, "neighbours_there_Å": "O 1.85, O 1.90, O 1.95, O 2.06, O 2.12, O 2.19, O 2.75", "guest_moves_Å": 2.1, "film's_largest_move_Å": 1.5, "lesser_sites_passed": 3}, {"top_eV": 3.85, "neighbours_at_the_top_Å": "O 1.72, O 1.86, O 1.88, O 2.00, O 2.63", "next_site_eV": 0.47, "neighbours_there_Å": "O 1.72, O 1.92, O 1.93, O 2.00, O 2.43", "guest_moves_Å": 2.6, "film's_largest_move_Å": 1.6, "lesser_sites_passed": 1}, {"top_eV": 1.89, "neighbours_at_the_top_Å": "O 1.76, O 1.89, O 1.99, O 2.07, O 2.35, O 2.68", "next_site_eV": 0.75, "neighbours_there_Å": "O 1.77, O 1.90, O 1.96, O 2.00, O 2.11, O 2.26", "guest_moves_Å": 2.6, "film's_largest_move_Å": 1.4, "lesser_sites_passed": 2}, {"top_eV": 3.61, "top_is": "the highest point of a pull or a band, as no saddle converged", "neighbours_at_the_top_Å": "O 1.78, O 1.85, O 1.91, O 2.02, O 2.17, O 2.26", "next_site_eV": 2.27, "neighbours_there_Å": "O 1.75, O 1.83, O 1.90, O 1.91, O 2.22, O 2.76", "guest_moves_Å": 2.1, "film's_largest_move_Å": 1.3, "lesser_sites_passed": 2}, {"top_eV": 3.97, "neighbours_at_the_top_Å": "O 1.75, O 1.82, O 1.82, O 1.88, O 2.73", "next_site_eV": 3.08, "neighbours_there_Å": "O 1.79, O 1.88, O 1.93, O 1.97, O 2.03, O 2.42", "guest_moves_Å": 2.9, "film's_largest_move_Å": 1.3, "lesser_sites_passed": 2}], "film's_bonds_changed_at_the_end": {"broken": {"Al–O": 7, "Hf–O": 4}, "made": {"Al–O": 9, "Hf–O": 1}}, "lasting_change_in_the_film_eV": 0.96}}, "cell 2": {"search": "4 paths that a learned potential proposed, 344 pulls and 10 bands met 245 sites and 38 converged saddles, in 17,752 force calls, of which the last 5,320 gained little or nothing.", "barrier_eV": {"r²SCAN": 5.92, "r²SCAN+rVV10": 5.94, "PBEsol": 5.47, "HSE06": 6.01, "DD-PBE0": 6.13}, "r²SCAN": {"lowest_site": {"film's_bonds_changed": {"broken": {"Al–O": 11, "Hf–O": 14}, "made": {"Al–O": 8, "Hf–O": 13}}, "neighbours_Å": "O 1.80, O 1.87, O 1.90, O 1.91, O 1.95", "guest's_Bader_charge_e": 2.32, "cell's_moment_μB": 0, "lowest_empty_level": {"over_the_film's_valence_edge_eV": 3.03, "share_on_the_guest": 0.73}, "film's_strain_energy_eV": 9.18, "atoms_within_3.6_Å_of_the_guest_xyz": "O -0.80 1.01 -1.26; O -1.58 -0.73 0.70; O 1.86 0.38 0.10; O 0.09 -1.65 -0.95; O -0.31 1.15 1.55; Al -1.32 -0.07 2.43; Al 2.45 0.07 -1.51; Hf -1.77 -2.37 -0.57; Al -0.94 2.75 1.16; O -0.22 -1.52 2.75; O 1.49 0.82 -2.73; Al -0.21 1.57 -2.86; O -2.59 -1.07 -1.84; Hf -2.95 1.01 -1.48; O 2.48 -1.66 -1.76; O 0.28 3.47 -0.01; O 2.39 0.17 2.62; O -2.63 2.33 0.53"}, "highest_top": {"distance_from_the_lowest_site_Å": 5.6, "film's_bonds_changed_since_then": {"broken": {"Al–O": 13, "Hf–O": 14}, "made": {"Al–O": 18, "Hf–O": 13}}, "neighbours_Å": "O 1.78, O 1.80, O 1.96, O 2.00, O 2.22, O 2.45", "guest's_Bader_charge_e": 2.31, "cell's_moment_μB": 0, "lowest_empty_level": {"over_the_film's_valence_edge_eV": 2.05, "share_on_the_guest": 0.74}, "film's_strain_energy_eV": 12.56, "atoms_within_3.6_Å_of_the_guest_xyz": "O -1.31 -1.12 0.44; O 0.65 -0.43 -1.63; O 1.80 0.66 0.44; O -0.60 1.26 1.43; O -0.89 1.77 -1.01; O 1.12 -1.91 1.05; Al 1.04 2.08 1.21; Al -2.07 -0.19 1.88; Al 1.20 -2.72 -0.60; Al 1.95 0.50 -2.48; Al 3.23 -0.53 0.23; Hf -2.27 2.36 0.38; O -3.21 0.71 0.63; Al -1.92 -2.80 0.34; Al 0.32 3.03 -1.54; O 2.79 -1.88 -0.90; O -2.13 -1.46 -2.37; Hf -0.44 -1.26 -3.25; O -1.07 -0.85 3.26; O 0.88 3.44 0.14"}, "hops": [{"top_eV": 4.47, "top_is": "the highest point of a pull or a band, as no saddle converged", "neighbours_at_the_top_Å": "O 1.79, O 1.86, O 1.88, O 1.96, O 1.96", "next_site_eV": 2.18, "neighbours_there_Å": "O 1.81, O 1.84, O 1.84, O 1.92, O 2.11, O 2.79", "guest_moves_Å": 1.2, "film's_largest_move_Å": 2.4, "lesser_sites_passed": 2}, {"top_eV": 4.55, "top_is": "the highest point of a pull or a band, as no saddle converged", "neighbours_at_the_top_Å": "O 1.79, O 1.80, O 1.90, O 1.99, O 2.04, O 2.68", "next_site_eV": 2.24, "neighbours_there_Å": "O 1.85, O 1.86, O 1.87, O 2.17, O 2.18, O 2.21, O 2.53", "guest_moves_Å": 2.2, "film's_largest_move_Å": 1.4, "lesser_sites_passed": 2}, {"top_eV": 4.86, "neighbours_at_the_top_Å": "O 1.68, O 1.96, O 1.98, O 2.17, O 2.44, O 2.71, O 2.86", "next_site_eV": 1.98, "neighbours_there_Å": "O 1.72, O 1.81, O 1.88, O 1.99, O 2.19", "guest_moves_Å": 3.5, "film's_largest_move_Å": 1.6, "lesser_sites_passed": 3}, {"top_eV": 5.9, "neighbours_at_the_top_Å": "O 1.73, O 1.76, O 1.83, O 2.20, O 2.67, O 2.81", "next_site_eV": 2.26, "neighbours_there_Å": "O 1.79, O 1.83, O 1.92, O 1.98, O 2.24", "guest_moves_Å": 3.7, "film's_largest_move_Å": 1.7, "lesser_sites_passed": 4}, {"top_eV": 5.92, "neighbours_at_the_top_Å": "O 1.78, O 1.80, O 1.96, O 2.00, O 2.22, O 2.45", "next_site_eV": 1.86, "neighbours_there_Å": "O 1.80, O 1.81, O 1.87, O 1.87, O 2.59", "guest_moves_Å": 7.0, "film's_largest_move_Å": 1.8, "lesser_sites_passed": 11}, {"top_eV": 5.37, "top_is": "the highest point of a pull or a band, as no saddle converged", "neighbours_at_the_top_Å": "O 1.86, O 1.88, O 1.90, O 1.93, O 1.98, O 2.39", "next_site_eV": 5.24, "neighbours_there_Å": "O 1.79, O 1.82, O 1.93, O 2.00, O 2.02, O 2.56", "guest_moves_Å": 3.7, "film's_largest_move_Å": 1.8, "lesser_sites_passed": 3}], "film's_bonds_changed_at_the_end": {"broken": {"Al–O": 16, "Hf–O": 15}, "made": {"Al–O": 17, "Hf–O": 17}}, "lasting_change_in_the_film_eV": 1.8}}}, "doubts": ["Some of these results are doubtful; see the notes after them."], "notes_on_the_results": {"doubts": ["In cell 1 the guest leaves the film damaged, so a lower way probably exists, which may be a collective one.", "In cell 2 the guest leaves the film damaged, so a lower way probably exists, which may be a collective one."]}, "run_times": ["further relaxations at one charge, in r²SCAN at the searches' cutoff, in our DFT code, 2 runs (113 atoms): 82 to 96 s each on one H100.", "a stretch of the search for hops, in r²SCAN at the searches' cutoff, in our DFT code, 4 runs (113 atoms): 482 to 1,498 s each on one H100.", "searches for saddles and their ends with a learned potential, and not DFT, 4 runs (113 atoms): 849 to 948 s each on one shared H100.", "saddles from proposed paths, in r²SCAN at the searches' cutoff, in our DFT code, 2 runs (113 atoms): 108 to 284 s each on one H100.", "single points in r²SCAN, with the search for lower states, in our DFT code, 8 runs (112 to 113 atoms): 159 to 611 s each on 8 vCPUs (AMD EPYC 9755).", "single points in r²SCAN, then r²SCAN+rVV10, then PBEsol, with the search for lower states, in our DFT code, 6 runs (113 atoms): 121 to 216 s each on 8 vCPUs (AMD EPYC 9755).", "single points in HSE06, then DD-PBE0, with the search for lower states, in our DFT code, 6 runs (113 atoms): 16 to 30 s each on one H100.", "relaxations of the film with the guest taken out, in r²SCAN at the searches' cutoff, in our DFT code, 2 runs (112 atoms): 306 to 659 s each on 4 vCPUs (AMD EPYC 9755).", "single point with r²SCAN, then the RPA, in our DFT code, 3 runs (113 atoms): 35 to 48 s each on one H100."]}